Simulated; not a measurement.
{"formula": "BaPd2S3", "space_group": "P4_12_12", "property": "band gap", "method": {"name": "HSE06, without phonons or spin–orbit coupling, but for the values that name the coupling", "program": "dft", "known_error": "In our tests on nine compounds of Pd, Pt or Ir without moments, none an oxide, fluoride or chloride, HSE06 missed the measured gap by 0.3 eV on average, either way."}, "notes": ["HSE06's band edges were sought on its k-mesh, at points where the ground state's bands lie at or near their edges, and where its own levels pointed to a narrower gap. So a place that symmetry doesn't fix is usually taken from those bands, and is only rough.", "Coordinates of k are in the reciprocal axes of the conventional cell."], "values": {"band_gap_eV": 1.79, "gap_type": "indirect", "valence_top_at": "Γ", "conduction_bottom_at": "near k = (0.34, 0.3, 0)", "least_direct_gap_eV": 2.12, "least_direct_gap_at": "near k = (0.21, 0.04, 0)", "band_gap_with_spin_orbit_eV": 1.79}, "structure": {"cell": {"a": 6.755, "c": 12.56}, "sites": [["Ba", "4a", 0.1928, 0.1928, 0], ["Pd", "8b", 0.0024, 0.2507, 0.3747], ["S", "4a", 0.7485, 0.7485, 0], ["S", "8b", 0.1826, 0.2527, 0.7499]], "relaxed_in": "r²SCAN", "starting_structure": "a guess, made by putting other elements into another crystal's structure, and relaxing or resizing it with learned potentials"}, "ground_state": {"method": "r²SCAN", "program": "dft", "energy_above_hull_meV_per_atom": 18, "band_gap_eV": 0.89, "magnetic_order": "none"}, "notes_on_the_results": {"notes": ["Spin–orbit coupling doesn't change the gap in r²SCAN on this structure, and so is taken not to change HSE06's."]}, "run_times": {"this_property": ["HSE06 single point with band energies (24 atoms, 32 k-points, bands at 3 k-points): 52 s on 32 vCPUs (AMD EPYC).", "r²SCAN+SOC single point with band energies (24 atoms, 36 k-points, with a search for the band edges over many further k-points): 2.4 min on 16 vCPUs (AMD EPYC).", "Together these used 66 vCPU-minutes.", "Of these, the runs added for a study of the band edges with spin–orbit coupling (methods run: r²SCAN+SOC) used 38 vCPU-minutes.", "A calculation may also rest on runs that weren't added for it."]}}